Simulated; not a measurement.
{"formula": "BaMnO3", "space_group": "P6_3/mmc", "property": "infrared spectrum", "method": {"name": "r²SCAN+U (U = 1.7 eV on Mn), from the harmonic vibrations at Γ and the Born charges, with those charges from Berry phases, and with the electronic permittivity in HSE06", "program": "dft", "known_error": "In our tests of r²SCAN on 200 measured infrared and Raman lines of 41 crystals, half of the frequencies were within 1.6% and nine in ten within 7%, soft ones worst, but no intensity was compared with a measurement; none of those tests was on a magnet."}, "notes": ["By symmetry, the optical modes are A1g + E1g + 3E2g, seen in Raman spectra alone; 2A2u + 3E1u, seen in infrared spectra alone; and A2g + 2B1g + B1u + 2B2u + 2E2u, seen in neither.", "The magnetic order has less symmetry than the atoms, and the modes are averaged over its domains, so any splitting that it causes is left out.", "The lines are at their harmonic, transverse frequencies. Stability away from Γ wasn't calculated. Intensities are areas, averaged over directions and for a mole of the formula as it's written. A relative one has the largest as 100, and is null where symmetry forbids the line. Brackets give the direction of the field that is absorbed. Only the main shares of the kinetic energy are given. A line with no motion named may still stretch bonds.", "The remaining notes are on the crystal's structure and ground state.", "In our tests on oxides, the gap in r²SCAN with a U missed measured ones by 0.5 eV on average, and was about as often too wide as too narrow.", "r²SCAN+U can choose the wrong magnetic order, or give one to a crystal that really has none."], "caution": "Some of these results are doubtful; see the notes after them.", "values": {"infrared_active_lines": 5, "strongest_line_cm-1": 384, "its_intensity_km_per_mol": 2208, "total_intensity_km_per_mol": 3746, "highest_polar_longitudinal_frequency_cm-1": 690, "lines": [{"frequency_cm-1": 20, "symmetry": "A2u (∥ c)", "relative_intensity": 6, "raman_active": false, "kinetic_energy": "Ba 43%, Mn 29%, O 28%"}, {"frequency_cm-1": 69, "symmetry": "B1g", "relative_intensity": null, "raman_active": false, "kinetic_energy": "Ba 100%"}, {"frequency_cm-1": 115, "symmetry": "E2g", "relative_intensity": null, "raman_active": true, "kinetic_energy": "Ba 100%"}, {"frequency_cm-1": 137, "symmetry": "E1u (⊥ c)", "relative_intensity": 17, "raman_active": false, "kinetic_energy": "Ba 43%, O 29%, Mn 28%"}, {"frequency_cm-1": 142, "symmetry": "A2g", "relative_intensity": null, "raman_active": false, "kinetic_energy": "O 100%"}, {"frequency_cm-1": 257, "symmetry": "E2u", "relative_intensity": null, "raman_active": false, "kinetic_energy": "Mn 97%"}, {"frequency_cm-1": 270, "symmetry": "B1u", "relative_intensity": null, "raman_active": false, "kinetic_energy": "O 100%"}, {"frequency_cm-1": 342, "symmetry": "E2g", "relative_intensity": null, "raman_active": true, "kinetic_energy": "O 100%"}, {"frequency_cm-1": 384, "symmetry": "A2u (∥ c)", "relative_intensity": 100, "raman_active": false, "kinetic_energy": "O 52%, Mn 48%", "motion": "stretches Mn–O"}, {"frequency_cm-1": 403, "symmetry": "E2u", "relative_intensity": null, "raman_active": false, "kinetic_energy": "O 97%", "motion": "stretches Mn–O"}, {"frequency_cm-1": 404, "symmetry": "E1u (⊥ c)", "relative_intensity": 3, "raman_active": false, "kinetic_energy": "O 90%"}, {"frequency_cm-1": 420, "symmetry": "E1g", "relative_intensity": null, "raman_active": true, "kinetic_energy": "O 100%", "motion": "stretches Mn–O"}, {"frequency_cm-1": 459, "symmetry": "B2u", "relative_intensity": null, "raman_active": false, "kinetic_energy": "Mn 63%, O 37%"}, {"frequency_cm-1": 538, "symmetry": "E2g", "relative_intensity": null, "raman_active": true, "kinetic_energy": "O 100%", "motion": "stretches Mn–O"}, {"frequency_cm-1": 558, "symmetry": "B1g", "relative_intensity": null, "raman_active": false, "kinetic_energy": "O 100%", "motion": "stretches Mn–O"}, {"frequency_cm-1": 611, "symmetry": "E1u (⊥ c)", "relative_intensity": 44, "raman_active": false, "kinetic_energy": "O 61%, Mn 39%", "motion": "stretches Mn–O"}, {"frequency_cm-1": 656, "symmetry": "B2u", "relative_intensity": null, "raman_active": false, "kinetic_energy": "O 63%, Mn 37%", "motion": "stretches Mn–O"}, {"frequency_cm-1": 667, "symmetry": "A1g", "relative_intensity": null, "raman_active": true, "kinetic_energy": "O 100%", "motion": "stretches Mn–O"}]}, "structure": {"cell": {"a": 5.715, "c": 4.842}, "sites": [["Ba", "2c", "1/3", "2/3", 0.25], ["Mn", "2a", 0, 0, 0], ["O", "6h", 0.8517, 0.7034, 0.25]], "relaxed_in": "r²SCAN+U (U = 1.7 eV on Mn)", "starting_structure": "a measured one from the Crystallography Open Database"}, "measured": ["The measured highest Raman-active phonon that isn't an LO mode is 660 cm⁻¹, by Raman scattering, on a single crystal (Stanislavchuk et al., Physical Review B, 2015).", "A measured frequency includes anharmonicity, which a harmonic one leaves out, and a mode that the measurement doesn't see can lie higher."], "ground_state": {"method": "r²SCAN+U", "program": "dft", "energy_above_hull_meV_per_atom": 0, "magnetic_order": "antiferromagnetic"}, "notes_on_the_results": {"notes": ["The field's k-mesh was a little too coarse. So HSE06's response is corrected by half of the change that PBEsol+U shows from that mesh to a converged one, since HSE06's electronic permittivity changed by about that share in our tests. Uncorrected, the mean electronic permittivity is 4.52. In our tests HSE06's electronic permittivity was 5% below the measured one in MnO, and 7 to 25% below PBEsol+U's in four oxides.", "The Born charges, as means over directions and each element's atoms, are 2.99 for Ba, 3.37 for Mn and −2.12 for O.", "The polar mode at 20 cm⁻¹ is so soft that a small error in the forces would move it far.", "The lowest vibration at Γ, at 20 cm⁻¹, is too near zero to tell whether the crystal would distort."]}, "run_times": {"this_property": ["r²SCAN+U finite-difference Γ-point phonons with their ground state (20 atoms, 60 k-points, spin-polarised): 7.8 min on 16 vCPUs (AMD EPYC).", "r²SCAN+U single point with Berry-phase polarisation, 13 runs (20 atoms, 90 k-points, spin-polarised): 53 s to 2.2 min each on 16 vCPUs (AMD EPYC), summing to 20 min.", "HSE06 single point (20 atoms, 18 k-points, spin-polarised): 24 s on 16 vCPUs (AMD EPYC).", "HSE06 DFPT permittivity and Born charges with their ground state (20 atoms, 18 k-points, spin-polarised): 12 min on 32 vCPUs (AMD EPYC).", "PBEsol+U single point, 2 runs (20 atoms, spin-polarised): 11 s (36 k-points) and 23 s (144 k-points) on 4 vCPUs (AMD EPYC).", "PBEsol+U single point with band energies, 2 runs (20 atoms, 144 k-points, spin-polarised): 10 s (bands at 4 k-points) and 19 s (bands at 72 k-points) on 16 vCPUs (AMD EPYC).", "PBEsol+U DFPT permittivity and Born charges with their ground state, 2 runs (20 atoms, spin-polarised): 42 s (18 k-points) and 3.2 min (60 k-points, 240-point k-mesh for the field's response in a reduced basis) on 16 vCPUs (AMD EPYC).", "Together these used 15 vCPU-hours."]}}